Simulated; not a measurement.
{"formula": "Zr4GaPN2", "space_group": "P-6m2", "property": "plasma frequency and Fermi velocity", "method": {"name": "r²SCAN", "program": "The DFT code and BoltzTraP2 26.3.1", "known_error": "In our tests on 28 metals, its plasma frequencies missed the measured ones by 13% in the median and were mostly too high, most of all in the magnets Fe and FeSn, at 1.7 and 2.6 times the measured."}, "notes": ["BoltzTraP2 interpolated the bands from 132 irreducible k-points. The sums over the Fermi surface are at 300 K, without spin–orbit coupling. The plasma frequency is Drude's, unscreened. All electrons are taken to have one mean free path λ, which isn't calculated. Correlations that make electrons heavier are left out."], "structure": {"cell": {"a": 3.345, "c": 12.959}, "sites": [["Zr", "2g", 0, 0, 0.3623], ["Zr", "2h", "1/3", "2/3", 0.1703], ["Ga", "1a", 0, 0, 0], ["P", "1d", "1/3", "2/3", 0.5], ["N", "2i", "2/3", "1/3", 0.2634]], "relaxed_in": "r²SCAN", "starting_structure": "a calculated one from the Open Quantum Materials Database"}, "values": {"plasma_frequency_eV": 2.97, "rms_fermi_velocity_1e5_m_per_s": 4.14, "resistivity_times_mean_free_path_1e-16_ohm_m2": 24.8, "lowest_plasma_frequency_eV": 2.45, "highest_plasma_frequency_eV": 3.2, "resistivity_times_mean_free_path_along_best_axis_1e-16_ohm_m2": 21.9, "resistivity_times_mean_free_path_along_worst_axis_1e-16_ohm_m2": 33.8}, "ground_state": {"method": "r²SCAN", "program": "dft", "energy_above_hull_meV_per_atom": 99, "magnetic_order": "none"}, "notes_on_the_results": {"notes": ["The plasma frequency is 3.20 eV in the ab plane and 2.45 along c, with a root mean square of 2.97. On their own k-mesh, these sums have 0.31 states per eV and atom at the Fermi level.", "The resistivity times λ is 21.9 × 10⁻¹⁶ Ω m² in the ab plane and 33.8 along c, with a harmonic mean of 24.8."]}, "run_times": {"this_property": ["r²SCAN single point with band energies, 2 runs (8 atoms, 432 k-points): 16 s (bands at 72 k-points) and 41 s (bands at 132 k-points) on 4 vCPUs (Intel Xeon).", "r²SCAN single point with band energies (8 atoms, 432 k-points, bands at 320 k-points): 12 s on 16 vCPUs (Intel Xeon).", "BoltzTraP2, band interpolation and Boltzmann transport, 2 runs (8 atoms, 5 bands): 5 s (72 irreducible k-points) and 5 s (132 irreducible k-points) on 4 vCPUs (AMD EPYC).", "Together these used 7.7 vCPU-minutes."]}}